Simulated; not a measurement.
{"series": "H beside an impurity on one N site of Al₀.₂₅Ga₀.₇₅N (at N193) in a stack of Al₀.₂₅Ga₀.₇₅N on GaN(0001), by the impurity", "what_changes": "the impurity", "about": "These values are gathered from the members' own records, and the series may have further members that aren't given here. A pair of members is compared in the methods that have both. The methods disagree on it if two put it in opposite orders, each by more than any stated margin, and it's otherwise too close to tell if one is within that margin. Signs are counted likewise. A percentage is null where the mean size is within the margin. Agreement between methods doesn't show that they're right.", "quantities": [{"quantity": "the binding energy against the free atoms or radicals, in eV, with the Fermi level at mid-gap in GaN", "methods_and_checks": ["Plane-wave PAW DFT, with waves that fade out about a cutoff of 510 eV and end at 561, the one k-point (¼, ¼, ¼) and 0.01 eV of Gaussian smearing. The meta-GGA r²SCAN and the screened hybrid HSE06 each relaxed all the atoms, at a fixed lattice. The learned potential PET-MAD proposed the forms. Each defect is in its lowest held charge, and a group such as OH is whole unless a note says otherwise. A layer's band edges are calculated apart, in the same functional on a k-mesh, and lined up by the potential at its inner atoms. They are the bulk material's, and lack a thin layer's confinement, though a monolayer's are those of the lone sheet. A crystal's have r²SCAN's shift from spin–orbit coupling, which nothing else has, and a glass's lie in the tails of its bands. Against 10 measured activation energies of H₂'s reaction with dangling bonds and of the H's loss, with zero-point terms, HSE06 was 0.35 eV off on average (16% of their size). That missed our marks, but beat predicting no change between like cases. The others' mean misses were: HISS 0.36 eV (17%), r²SCAN 0.39 eV (18%). At the Si and Ge of a channel, its barriers counted from H₂ in the gas were on average 0.33 eV too low (21%), and its energies to free an H atom 0.48 eV too high (18%). Some of the measured barriers count from H₂ dissolved in the oxide, which could move that first error by 0.1 eV (6%) either way. Those are all in Si, SiGe, SiC or SiO₂, and no other material's, passivant's or step's energy was checked. r²SCAN's anharmonic X–H stretches were on average 2.6% from 12 measured ones, some of them on free surfaces. That failed our check, as it did no better between like cases than predicting no change. Against 10 measured levels of dangling bonds at Si and SiC under SiO₂, HSE06 was 0.58 eV off on average (28% of the gap). That failed our check, as it did no better between like cases than predicting no change. On Si its +1/0 levels were on average 0.31 eV too low (28%), and its 0/−1 levels 0.13 eV too high (12%). On SiC those of a C adatom over a second-layer C, which may not be the measured centre, were 2.01 eV too high (62%). Against 46 measured levels of main-group defects in bulk crystals, placed in the middle of such stacks' channels, HSE06 gave a value for 43, and was 0.13 eV off on average (7% of the gap). That missed our marks, but beat predicting no change between like cases. Against 24 measured levels of transition metals placed likewise, HSE06 was 0.18 eV off on average (13% of the gap). That passed our check. Against 7 measured valence offsets of heterojunctions, HSE06 was 0.12 eV off on average (23% of their size). That missed our marks, but beat predicting no change between like cases. HSE06's isotropic hyperfine couplings were a median of 22% from 9 measured ones. That missed our marks, but beat predicting no change between like cases."], "members": [{"member": "C", "note": "At mid-gap HSE06 has the charge −1 when bare, and 0 with the passivant.", "HSE06": 2.73, "HISS": 2.74, "r²SCAN": 2.61}, {"member": "O", "note": "At mid-gap HSE06 has the charge +1 when bare, and +2 with the passivant."}]}, {"quantity": "the energy that passivation takes up, in eV, with atoms exchanged with their elements and the Fermi level at mid-gap in GaN", "methods_and_checks": ["Plane-wave PAW DFT, with waves that fade out about a cutoff of 510 eV and end at 561, the one k-point (¼, ¼, ¼) and 0.01 eV of Gaussian smearing. The meta-GGA r²SCAN and the screened hybrid HSE06 each relaxed all the atoms, at a fixed lattice. The learned potential PET-MAD proposed the forms. Each defect is in its lowest held charge, and a group such as OH is whole unless a note says otherwise. A layer's band edges are calculated apart, in the same functional on a k-mesh, and lined up by the potential at its inner atoms. They are the bulk material's, and lack a thin layer's confinement, though a monolayer's are those of the lone sheet. A crystal's have r²SCAN's shift from spin–orbit coupling, which nothing else has, and a glass's lie in the tails of its bands. Against 10 measured activation energies of H₂'s reaction with dangling bonds and of the H's loss, with zero-point terms, HSE06 was 0.35 eV off on average (16% of their size). That missed our marks, but beat predicting no change between like cases. The others' mean misses were: HISS 0.36 eV (17%), r²SCAN 0.39 eV (18%). At the Si and Ge of a channel, its barriers counted from H₂ in the gas were on average 0.33 eV too low (21%), and its energies to free an H atom 0.48 eV too high (18%). Some of the measured barriers count from H₂ dissolved in the oxide, which could move that first error by 0.1 eV (6%) either way. Those are all in Si, SiGe, SiC or SiO₂, and no other material's, passivant's or step's energy was checked. r²SCAN's anharmonic X–H stretches were on average 2.6% from 12 measured ones, some of them on free surfaces. That failed our check, as it did no better between like cases than predicting no change. Against 10 measured levels of dangling bonds at Si and SiC under SiO₂, HSE06 was 0.58 eV off on average (28% of the gap). That failed our check, as it did no better between like cases than predicting no change. On Si its +1/0 levels were on average 0.31 eV too low (28%), and its 0/−1 levels 0.13 eV too high (12%). On SiC those of a C adatom over a second-layer C, which may not be the measured centre, were 2.01 eV too high (62%). Against 46 measured levels of main-group defects in bulk crystals, placed in the middle of such stacks' channels, HSE06 gave a value for 43, and was 0.13 eV off on average (7% of the gap). That missed our marks, but beat predicting no change between like cases. Against 24 measured levels of transition metals placed likewise, HSE06 was 0.18 eV off on average (13% of the gap). That passed our check. Against 7 measured valence offsets of heterojunctions, HSE06 was 0.12 eV off on average (23% of their size). That missed our marks, but beat predicting no change between like cases. HSE06's isotropic hyperfine couplings were a median of 22% from 9 measured ones. That missed our marks, but beat predicting no change between like cases."], "members": [{"member": "C", "note": "At mid-gap HSE06 has the charge −1 when bare, and 0 with the passivant.", "HSE06": -0.46, "HISS": -0.48, "r²SCAN": -0.28}, {"member": "O", "note": "At mid-gap HSE06 has the charge +1 when bare, and +2 with the passivant.", "HSE06": 1.11, "HISS": 1.08, "r²SCAN": 1.3}], "agreement": {"margin": 0.05, "all methods": {"on_each_member's_sign": {"agree": 2, "disagree": 0}, "on_each_pair's_order": {"agree": 1, "disagree": 0}}, "HISS against HSE06": {"on_each_member's_sign": {"agree": 2, "disagree": 0}, "on_each_pair's_order": {"agree": 1, "disagree": 0}, "mean_difference": -0.025, "mean_absolute_difference_as_percent_of_the_mean_size": 3.2, "mean_absolute_difference_in_changes_between_members_as_percent_of_their_mean_size": 0.6}, "r²SCAN against HSE06": {"on_each_member's_sign": {"agree": 2, "disagree": 0}, "on_each_pair's_order": {"agree": 1, "disagree": 0}, "mean_difference": 0.185, "mean_absolute_difference_as_percent_of_the_mean_size": 23.6, "mean_absolute_difference_in_changes_between_members_as_percent_of_their_mean_size": 0.6}}}]}